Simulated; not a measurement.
{"formula": "La2NiB10", "space_group": "Pbam", "property": "orbital make-up of the electronic states", "method": {"name": "r²SCAN, with Löwdin's projections of the states", "program": "our DFT code", "known_error": "In our tests on 61 crystals, our DFT code and VASP agreed within 0.05 eV on a centre and 1 point on a share nine times in ten, but another choice of orbitals often changes a share by 10 to 60% of itself, and typically moves a centre by 0.1 eV, or by 0.3 for an early metal's d and 0.7 for a metal's p."}, "notes": ["Our DFT code projects the states on free atoms' orbitals, made orthogonal by Löwdin's method, and our own script averages over energy, so counts and shares are approximate.", "A shell's centre is the mean energy of the middle 80% of its filled states, over all its element's atoms, and its marks are the means around their 10% and 90% points. Its count includes its share of the bonds, so a formally empty shell has one too.", "Energies are from the Fermi level, and states are counted down to −12 eV, or −17 for La 5d and B 2p. A shell may have gaps between its marks, so its centre is a mean and needn't be a level. Weight in a distant band can pull a mark far out, and the centre too.", "Densities of states are of both spins, and are converged to about 5%, except beside narrow peaks and in dips. Those at the Fermi level are averaged over about 0.1 eV, so beside a steep edge they take in its tail.", "The rest of the states lies in shells that aren't named, such as most elements' outer s, or in no orbital, as between the atoms. Most metals' empty p shells aren't projected on, so their neighbours' counts and shares take in part of that weight.", "The d shell of La is wide enough to take in part of the neighbours' states, so its weight in the filled states and at the Fermi level can be too high.", "The f shell of La is empty in the free atom, so its count is mixed in from other states, and its weight in the filled states and at the Fermi level depends much on the projection."], "structure": {"cell": {"a": 5.679, "b": 11.301, "c": 4.225}, "sites": [["La", "4g", 0.1903, 0.3633, 0], ["Ni", "2b", 0, 0, 0.5], ["B", "4h", 0.0349, 0.1873, 0.5], ["B", "4h", 0.1269, 0.5417, 0.5], ["B", "4h", 0.1571, 0.6973, 0.5], ["B", "8i", 0.2008, 0.1136, 0.2012]], "relaxed_in": "r²SCAN", "starting_structure": "a calculated one from the Alexandria database"}, "values": {"filled_shells": {"La 5d": {"electrons_per_atom": 1.8, "centre_eV": -4.14, "lower_mark_eV": -9.6, "upper_mark_eV": -0.5}, "La 4f": {"electrons_per_atom": 0.2, "centre_eV": -2.46, "lower_mark_eV": -6.4, "upper_mark_eV": -0.3}, "Ni 3d": {"electrons_per_atom": 8.6, "centre_eV": -2.84, "lower_mark_eV": -4.6, "upper_mark_eV": -1.5}, "B 2p": {"electrons_per_atom": 2.4, "centre_eV": -4.79, "lower_mark_eV": -10.9, "upper_mark_eV": -1.7}}, "states_at_the_fermi_level_per_eV_per_atom": 0.17, "mean_states_per_eV_per_atom_in_ranges_from_the_fermi_level": {"−1.5 to 0 eV": 0.16, "−0.3 to 0 eV": 0.25, "0 to 0.3 eV": 0.15, "0 to 1.5 eV": 0.18}, "shares_at_the_fermi_level_percent": {"B 2p": 43, "La 5d": 26, "Ni 3d": 20, "La 4f": 7, "the rest": 4}, "states_at_the_fermi_level_per_eV_per_atom_of_its_element": {"La 5d": 0.29, "La 4f": 0.077, "Ni 3d": 0.46, "B 2p": 0.096}}, "ground_state": {"method": "r²SCAN", "program": "our DFT code", "energy_above_hull_meV_per_atom": 0, "magnetic_order": "none"}, "notes_on_the_results": {"notes": ["Within 1.5 eV of the Fermi level the density of states, per eV and atom and averaged over about 0.1 eV, is highest (0.36) at the lower end of that range. Within 1.5 eV of the Fermi level it is lowest (0.075) at −0.90 eV."]}, "run_times": {"this_property": ["Our DFT code, r²SCAN single point with density of states (26 atoms, 216 k-points, 1,152-point k-mesh for the density of states): 60 s on 16 vCPUs (AMD EPYC)."]}}